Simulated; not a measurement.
{"formula": "SmRhO3", "space_group": "Pnma", "property": "electric field gradients and quadrupole couplings", "method": {"name": "r²SCAN", "program": "our DFT code", "known_error": "In our tests on 74 crystals, 83 quadrupole couplings of various elements lay typically 10% from the measured ones, and within 25% four times in five, though small ones can be far off."}, "notes": ["The gradients are for atoms at rest. Vzz is the tensor's principal value of largest size. A coupling is the size of eQVzz/h, for the isotope's tabulated quadrupole moment Q (Stone, IAEA, INDC(NDS)-0833, 2021). A site's number counts its element's sites in the structure's order.", "Any hyperfine field from the 4f moments of Sm is left out.", "The remaining notes are on the crystal's structure and ground state.", "Sm is calculated as trivalent, with its 4f electrons held in the core, so their moment and levels are left out. Its PAW file is pslibrary's, regenerated with an added f projector that was set by agreement with VASP.", "Sm's empty 4f level may really lie below the conduction band, and narrow the gap."], "caution": "The crystal's structure or ground state is in some doubt; see the notes after the results.", "values": {"sites": {"Sm": {"Vzz_1e21_V_per_m2": null}, "Rh": {"Vzz_1e21_V_per_m2": -3.67, "asymmetry": 0.66}, "O1": {"Vzz_1e21_V_per_m2": 10.5, "asymmetry": 0.59, "Vzz_axis": "along b", "isotope": "17O", "quadrupole_coupling_size_MHz": 6.5, "highest_NQR_line_MHz": 1.84}, "O2": {"Vzz_1e21_V_per_m2": 11.3, "asymmetry": 0.28, "Vzz_axis": "at 18° to its shortest bond (to Rh)", "isotope": "17O", "quadrupole_coupling_size_MHz": 7.01, "highest_NQR_line_MHz": 2.07}}}, "structure": {"cell": {"a": 5.814, "b": 7.701, "c": 5.298}, "sites": [["Sm", "4c", 0.0806, 0.25, 0.4723], ["Rh", "4a", 0, 0, 0], ["O", "4c", 0.4599, 0.25, 0.6184], ["O", "8d", 0.1938, 0.5557, 0.6813]], "relaxed_in": "r²SCAN", "starting_structure": "a measured one from the Crystallography Open Database"}, "ground_state": {"method": "r²SCAN", "program": "our DFT code", "energy_above_hull_meV_per_atom": 0, "magnetic_order_without_4f_moments": "none"}, "notes_on_the_results": {"notes": ["In 10²¹ V/m², Vzz comes out as −12.7 (asymmetry 0.28) at Sm. That isn't given as a value, since the 4f electrons are frozen as a round shell, which leaves out their own gradient.", "By Löwdin's projections, O1's p orbital along the axis of Vzz holds 1.50 electrons, and the two across it 1.72 each on average; O2's p orbital along the axis of Vzz holds 1.49 electrons, and the two across it 1.73 each on average. These counts move charge from anions to cations, so they compare only between sites with like neighbours, and to about 0.03 electron. In our tests such counts followed large changes of a gradient, but not always those of about 10%.", "The remaining notes are on the crystal's structure and ground state.", "In our tests on compounds of Rh, Ir, Pd, Pt or Au with oxygen or a halogen, so narrow a gap in r²SCAN was typically 45 to 65% narrower than HSE06's, which may itself be too wide."]}, "run_times": {"this_property": ["Our DFT code, r²SCAN single point with electric field gradients (20 atoms, 180 k-points): 19 s on 4 vCPUs (AMD EPYC).", "Our DFT code, r²SCAN single point (20 atoms, 180 k-points): 37 s on 4 vCPUs (AMD EPYC).", "Together these used 3.7 vCPU-minutes."]}}